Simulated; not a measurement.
{"series": "Sb in place of Al at the dislocations of AlSb", "what_changes": "the dislocation", "about": "These values are gathered from the members' own records, and the series may have further members that aren't given here. A pair of members is compared in the methods that have both. The methods disagree on it if two put it in opposite orders, each by more than any stated margin, and it's otherwise too close to tell if one is within that margin. Signs are counted likewise. A percentage is null where the mean size is within the margin. Agreement between methods doesn't show that they're right.", "quantities": [{"quantity": "the binding energy at the best place found, with the Fermi level at mid-gap unless a note says otherwise, in eV (positive for attraction)", "methods_and_checks": ["Plane-wave PAW DFT, on periodic arrays of dislocations 1 to 4 nm apart. r²SCAN relaxed the structures, and the other methods are single points. This kind of calculation missed its small check against measurements. In Si, r²SCAN binds neutral O 44% and neutral B 90% more strongly than measured, and neutral Au 53% more weakly, though measurements average over sites. A weaker check of sites, mostly against images of nitride alloys, passed with 9 of 10: in eight cases in GaN, AlN and diamond (four from one experiment) r²SCAN puts the solute on the observed side of the core, as its size alone would, and in GaN it picks the dislocation that gathers more Al, but not the one that gathers more Mg. Binding energies in other hosts, and the charge levels, are unchecked."], "members": [{"member": "30° Shockley partial (Al core)", "note": "Its charge is +1 at the core and +1 in the perfect crystal. Its record lists doubts.", "r²SCAN": 1.1, "HSE06": 1.11, "dielectric-dependent r²SCAN hybrid": 1.15}, {"member": "30° Shockley partial (Sb core)", "note": "Its charge is −2 at the core and +1 in the perfect crystal. Its record lists doubts.", "r²SCAN": 1.03, "HSE06": 0.85, "dielectric-dependent r²SCAN hybrid": 0.95}, {"member": "90° Shockley partial (Al core; double period)", "note": "Its charge is +1 at the core and +1 in the perfect crystal. Its record lists doubts.", "r²SCAN": 1.37, "HSE06": 1.37, "dielectric-dependent r²SCAN hybrid": 1.44}, {"member": "90° Shockley partial (Sb core; double period)", "note": "Its charge is −2 at the core and +1 in the perfect crystal. Its Fermi level is 40% of the way up the gap. Its record lists doubts."}]}]}